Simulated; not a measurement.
{"formula": "TaV2Se2S4", "space_group": "P3m1", "property": "Bader charges", "method": {"name": "r²SCAN+rVV10, with Bader's analysis of the density", "program": "our DFT code", "known_error": "In our tests on over 100 crystals, our DFT code's and VASP's mean charges of an element differed by 0.01 e in the median, and by about 0.3 e at most, in perchlorates, where our DFT code's match a calculation with all the electrons."}, "notes": ["A Bader charge is not an oxidation state: in a salt it's usually smaller, and in an alloy it also counts how the atoms share the space.", "Our own script averages the atoms' charges, and gives any maximum of the density on a bond between two like atoms of a non-metal or metalloid to those atoms.", "Electrons between the atoms, as in an electride, count as an atom's unless the density has a maximum there.", "The values leave out spin–orbit coupling.", "The remaining notes are on the crystal's structure and ground state.", "Without a U, r²SCAN+rVV10 can turn an insulating sulfide or selenide with moments into a metal, as r²SCAN did GaV₄S₈ in our tests, though most such metals had no gap in HSE06 either.", "r²SCAN+rVV10 can give a metal moments that are too large, or that the real one lacks, and can choose the wrong order."], "caution": "The crystal's structure or ground state is in some doubt; see the notes after the results.", "structure": {"cell": {"a": 3.285, "c": 19.097}, "sites": [["Ta", "1a", 0, 0, 0], ["V", "1a", 0, 0, 0.3573], ["V", "1b", "1/3", "2/3", 0.6709], ["Se", "1b", "1/3", "2/3", 0.0903], ["Se", "1b", "1/3", "2/3", 0.9098], ["S", "1a", 0, 0, 0.5948], ["S", "1a", 0, 0, 0.7471], ["S", "1b", "1/3", "2/3", 0.2811], ["S", "1b", "1/3", "2/3", 0.4335]], "relaxed_in": "r²SCAN+rVV10", "starting_structure": "a calculated one from the Alexandria database"}, "values": {"mean_charges_e": {"Ta": 1.57, "V": 1.54, "Se": -0.76, "S": -0.78}, "mean_basin_volumes_Å3": {"Ta": 13.2, "V": 9.2, "Se": 25.6, "S": 23.9}}, "ground_state": {"method": "r²SCAN+rVV10", "program": "our DFT code", "energy_above_hull_meV_per_atom": 114, "magnetic_order": "ferrimagnetic", "kind_of_order_is_decided_in_this_method": false}, "notes_on_the_results": {"notes": ["The remaining notes are on the crystal's structure and ground state.", "The magnetic order is undecided, since the lowest states are too close to rank with confidence.", "Spin–orbit coupling takes the ground state's density of states at the Fermi level from 0.20 to 0.26 per eV per atom."]}, "run_times": {"this_property": ["Our DFT code, r²SCAN+rVV10 single point with Bader charges (9 atoms, 900 k-points, spin-polarised): 5.3 min on 16 vCPUs (Intel Xeon)."]}}